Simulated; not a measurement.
{"reaction": "TiCp(NMe2)3 → TiCp(NMe2)2 + NMe2", "what": "Loss of NMe2 from (cyclopentadienyl)tris(dimethylamido)titanium as a radical, in the gas", "ligands": {"Cp": "cyclopentadienyl", "NMe2": "dimethylamido"}, "about": "Each species is calculated as one uncharged molecule in vacuum, in its lowest form found, whatever its form in a real solid, liquid or vapour. Molecules are chosen to fill series, and some have never been made.", "series": ["Loss of NMe2 from MCp(NMe2)3 as a radical, in the gas", "Loss of X from TiCpX3 as a radical, in the gas", "Loss of NMe2 from Ti(NMe2)3Z as a radical, in the gas", "Loss of NMe2 from Ti(NMe2)ₙCp₄₋ₙ as a radical, in the gas"], "method": {"program": "The DFT code, in Gaussian basis sets, with all electrons and scalar relativity (X2C).", "structures": "Shapes, conformers and spins were searched with the learned potential OrbMol-v2. The lowest few of each spin were then relaxed in PBE0-D3(BJ), which also gave the harmonic vibrations. That used x2c-TZVPPall on C and H, and the energies' basis on other atoms.", "energies": "Single points on those structures, each with a search for lower electronic states, in x2c-TZVPPall (quadruple zeta from K on) with added diffuse functions, and with no counterpoise correction. Open shells are unrestricted, and so is a singlet where that lowers it. Each species has the spin that is lowest in ωB97M-V, which is the main method. ωB97M(2) is a double hybrid. Its second-order term can fail badly for a partly filled d shell, above all in the first row.", "CCSD(T)": "On restricted Hartree–Fock orbitals, in x2c-TZVPPall, plus MP2's change on going to x2c-QZVPPall with added diffuse functions. Hf to Hg instead have cc-pwCVTZ-PP and cc-pwCVQZ-PP, with core potentials. The valence is correlated, with any shells just under it, and the rest is frozen. It isn't extrapolated to a complete basis.", "thermal_terms": "An ideal gas at 1 bar, of rigid rotors with PBE0-D3(BJ)'s unscaled harmonic vibrations. The entropy of modes under about 100 cm⁻¹ is damped by Grimme's formula. Only one conformer counts, so entropies and free energies of floppy molecules are rough. All the methods share these terms, and the spin–orbit shift.", "charges_and_bond_orders": "Intrinsic charges and spin populations come from the DFT code's own form of intrinsic atomic orbitals, and bond orders are Wiberg–Mayer indices in similar orbitals.", "spin_orbit_coupling": "Only degenerate radicals' first-order lowering is counted, from their PBE0 orbitals, or for a free atom from the DFT code's built-in PBE atom."}, "check_against_measurements": "This reaction counts as unchecked, as the check had too few cases like it. On 30 measured transition metals' bond enthalpies (nearly all to F, Cl or methyl, and none of them to Zr or Hf), ωB97M-V is off by a mean of 18 kJ/mol (4.8%), and passes the marks that were set beforehand.", "check_of_the_search": "Of 139 random reactions that were searched again, with 2.5 times the effort and other random starts, 0 of 263 species and 2 of 32 saddles came out over 4 kJ/mol lower. The largest fall in a barrier was 41 kJ/mol (13%). The reaction enthalpies moved by a mean of 0.1 kJ/mol (0.04%). That leaves out 1 whose repeat hadn't ended.", "doubts": ["Some of these results are doubtful; see the notes after them."], "products_less_reactants": {"enthalpy_at_298_K_kJ_per_mol": {"ωB97M-V": 254.2, "PBE0-D3(BJ)": 256.2, "r²SCAN-D4": 270.5, "ωB97M(2)": 290.6, "CCSD(T)": 296.8}, "agreement": "The 5 values agree on its sign. They span 43 kJ/mol, or 17% of ωB97M-V's.", "its_parts_kJ_per_mol": {"ωB97M-V electronic energy": 266.9, "spin–orbit shift": 0.0, "PBE0-D3(BJ) zero-point energy": -15.3, "heating to 298 K": 2.5}, "PBE0-D3(BJ)_entropy_at_298_K_J_per_mol_K": 202, "ωB97M-V_Gibbs_energy_at_1_bar_kJ_per_mol": {"298 K": 194, "500 K": 153, "700 K": 114}, "D3(BJ)_dispersion's_part_of_PBE0's_value_kJ_per_mol": 29.3}, "the_broken_bond_in_PBE0-D3(BJ)": {"ligand": "NMe2", "distances_Å": {"Ti–N": 1.922}, "bond_order": 0.99, "relaxed_force_constant_N_per_m": 280, "ligand's_intrinsic_charge_e": -0.3, "ligand's_Bader_charge_e": -0.51, "electronic_energy_to_part_the_unrelaxed_fragments_kJ_per_mol": 318, "their_relaxation_afterwards_kJ_per_mol": {"the rest": -47, "the ligand": -2}}, "ceilings_on_the_rate": {"method": "A rough ceiling, as no path was searched: the equilibrium constant, times the rate at which the two products would rejoin if every collision of hard spheres 5 Å across did so, and at most kT/h. A barrier to rejoining, a change of spin or the need to line up makes the real rate lower, perhaps by powers of ten. It's the forward rate alone, in the high-pressure limit, so a small molecule at a reactor's pressure can be far slower, and a surface far faster. The rates aren't checked against measurements, and an error of 10 kJ/mol changes one 8-fold at 300 °C. The methods share their entropies, whose error can be tenfold too, and isn't in the spread.", "200 °C": {"log10_of_the_rate_per_s": {"ωB97M-V": -7.7, "PBE0-D3(BJ)": -7.9, "r²SCAN-D4": -9.5, "ωB97M(2)": -11.8, "CCSD(T)": -12.4}, "spread_across_methods_in_powers_of_ten": 4.7, "in_ωB97M-V": {"set_by": "the products' parting", "ΔH_kJ_per_mol": 253, "log10_of_the_prefactor_of_exp(−ΔH/RT)_per_s": 20.2}}, "300 °C": {"log10_of_the_rate_per_s": {"ωB97M-V": -2.9, "PBE0-D3(BJ)": -3.1, "r²SCAN-D4": -4.4, "ωB97M(2)": -6.2, "CCSD(T)": -6.8}, "spread_across_methods_in_powers_of_ten": 3.9, "in_ωB97M-V": {"set_by": "the products' parting", "ΔH_kJ_per_mol": 252, "log10_of_the_prefactor_of_exp(−ΔH/RT)_per_s": 20.0}}, "400 °C": {"log10_of_the_rate_per_s": {"ωB97M-V": 0.5, "PBE0-D3(BJ)": 0.3, "r²SCAN-D4": -0.8, "ωB97M(2)": -2.4, "CCSD(T)": -2.8}, "spread_across_methods_in_powers_of_ten": 3.3, "in_ωB97M-V": {"set_by": "the products' parting", "ΔH_kJ_per_mol": 250, "log10_of_the_prefactor_of_exp(−ΔH/RT)_per_s": 19.9}}}, "species": [{"species": "TiCp(NMe2)3", "name": "(cyclopentadienyl)tris(dimethylamido)titanium", "formula": "C11H23N3Ti", "spin": "singlet", "starts_relaxed": {"by the learned potential": 32, "by DFT, until clearly higher": 1}, "in_PBE0-D3(BJ)": {"bonds_to_the_centre": [{"ligand": "Cp", "count": 1, "binds": "by 5 of its 5 possible donor atoms", "distances_Å": {"Ti–C": [2.398, 2.406, 2.423, 2.423, 2.426]}, "sum_of_those_bonds'_orders": 0.98, "ligand's_intrinsic_charge_e": -0.41}, {"ligand": "NMe2", "count": 3, "distances_Å": {"Ti–N": 1.914}, "bond_order": 1.0, "relaxed_force_constant_N_per_m": 287, "ligand's_intrinsic_charge_e": -0.29}], "angles_degrees": {"Cp–Ti–N": [114, 116, 118], "N–Ti–N": [100, 101, 104]}, "centre's_charge_e": {"intrinsic": 1.3, "Bader": 2.04}, "dipole_moment_D": 0.3, "highest_filled_level_eV": -5.57, "orbital_gap_eV": 4.82, "zero_point_energy_kJ_per_mol": 867.5, "entropy_at_298_K_J_per_mol_K": 587, "strongest_harmonic_infrared_bands_[cm⁻¹,km/mol]": [[996, 369], [1279, 119], [2957, 392], [2966, 429], [2997, 217]], "atoms_Å": "Ti 0.000 0.000 0.000; C -2.098 -1.145 0.419; C -1.461 -0.974 1.669; C -1.380 0.403 1.929; C -1.965 1.088 0.841; C -2.418 0.129 -0.084; H -2.305 -2.081 -0.074; H -1.076 -1.761 2.299; H -0.929 0.864 2.794; H -2.033 2.160 0.737; H -2.892 0.331 -1.031; C -0.766 1.635 -2.371; N -0.024 0.522 -1.841; C 0.642 -0.191 -2.903; H -1.235 2.218 -1.578; H -0.108 2.316 -2.930; H -1.553 1.309 -3.068; H 1.196 -1.043 -2.513; H 1.346 0.462 -3.440; H -0.078 -0.566 -3.646; C 2.423 -1.590 -0.171; N 0.988 -1.649 0.016; C 0.595 -3.023 0.190; H 2.760 -0.564 -0.307; H 2.730 -2.172 -1.054; H 2.955 -2.019 0.691; H 0.855 -3.623 -0.694; H -0.474 -3.124 0.352; H 1.114 -3.481 1.046; C 1.817 2.413 0.051; N 1.304 1.229 0.683; C 1.785 1.104 2.034; H 1.484 2.471 -0.984; H 2.918 2.420 0.056; H 1.495 3.330 0.569; H 1.441 1.927 2.680; H 2.884 1.112 2.061; H 1.458 0.164 2.482"}}, {"species": "TiCp(NMe2)2", "name": "(cyclopentadienyl)bis(dimethylamido)titanium", "formula": "C9H17N2Ti", "spin": "doublet", "⟨S²⟩_in_ωB97M-V": 0.754, "starts_relaxed": {"by the learned potential": 32, "by DFT, until clearly higher": 1}, "in_PBE0-D3(BJ)": {"bonds_to_the_centre": [{"ligand": "Cp", "count": 1, "binds": "by 5 of its 5 possible donor atoms", "distances_Å": {"Ti–C": [2.347, 2.357, 2.372, 2.374, 2.396]}, "sum_of_those_bonds'_orders": 1.05, "ligand's_intrinsic_charge_e": -0.45}, {"ligand": "NMe2", "count": 1, "distances_Å": {"Ti–N": 1.936}, "bond_order": 0.93, "relaxed_force_constant_N_per_m": 281, "ligand's_intrinsic_charge_e": -0.36}, {"ligand": "NMe2", "count": 1, "distances_Å": {"Ti–N": 1.905}, "bond_order": 0.92, "relaxed_force_constant_N_per_m": 277, "ligand's_intrinsic_charge_e": -0.34}], "angles_degrees": {"Cp–Ti–N": [122], "N–Ti–N": [115]}, "centre's_charge_e": {"intrinsic": 1.16, "Bader": 1.72}, "centre's_intrinsic_spin_population": 1.07, "dipole_moment_D": 0.93, "highest_filled_level_eV": -4.86, "orbital_gap_eV": 4.12, "zero_point_energy_kJ_per_mol": 649.5, "entropy_at_298_K_J_per_mol_K": 509, "strongest_harmonic_infrared_bands_[cm⁻¹,km/mol]": [[807, 150], [963, 107], [999, 131], [2963, 425], [2992, 201]], "atoms_Å": "Ti 0.000 0.000 0.000; C -1.720 -1.595 0.352; C -2.281 -0.582 -0.449; C -2.274 0.618 0.293; C -1.730 0.336 1.566; C -1.373 -1.029 1.600; H -1.559 -2.621 0.058; H -2.627 -0.690 -1.466; H -2.637 1.576 -0.046; H -1.574 1.051 2.358; H -0.932 -1.554 2.434; C 0.255 -1.879 -2.431; N 0.812 -0.968 -1.466; C 2.239 -0.852 -1.666; H 0.431 -1.532 -3.460; H 0.710 -2.878 -2.352; H -0.820 -1.990 -2.300; H 2.480 -0.450 -2.662; H 2.694 -0.199 -0.919; H 2.733 -1.831 -1.587; C 1.616 2.095 -0.022; N 1.171 1.148 0.970; C 1.523 1.509 2.308; H 2.711 2.117 -0.130; H 1.276 3.119 0.190; H 1.220 1.831 -1.020; H 1.122 0.779 3.013; H 1.135 2.501 2.586; H 2.613 1.541 2.449"}}, {"species": "NMe2", "name": "dimethylaminyl radical", "formula": "C2H6N", "smiles": "C[N]C", "spin": "doublet", "⟨S²⟩_in_ωB97M-V": 0.754}], "notes_on_the_results": {"doubts": ["ωB97M-V's reaction energy is 43 kJ/mol below CCSD(T)'s 310 (both electronic), so the main value is unsure."]}, "run_times": ["search over shapes, conformers and spins, with the learned potential OrbMol-v2, 3 runs (9 to 38 atoms): 11 to 294 s each on 4 vCPUs (AMD EPYC).", "PBE0-D3(BJ) relaxations and vibrations, in the DFT code, 2 runs (29 to 38 atoms): 361 to 505 s each on 16 vCPUs (AMD EPYC).", "single points in four functionals, with PBE0's charges and bond orders, in the DFT code, 2 runs (29 to 38 atoms): 213 to 419 s each on 16 vCPUs (AMD EPYC).", "PBE0-D3(BJ) relaxations and vibrations, in the DFT code (9 atoms): 16 s on 4 vCPUs (AMD EPYC).", "single points in four functionals, with PBE0's charges and bond orders, in the DFT code (9 atoms): 31 s on 4 vCPUs (AMD EPYC).", "CCSD(T) in a triple-zeta basis, and MP2 in a quadruple-zeta one, in the DFT code, 2 runs (29 to 38 atoms): 118 to 192 s each on one H200.", "CCSD(T) in a triple-zeta basis, and MP2 in a quadruple-zeta one, in the DFT code (9 atoms): 28 s on 8 vCPUs (AMD EPYC).", "PBE0-D3(BJ) single points of the two unrelaxed fragments, in the DFT code (29 atoms): 28 s on 16 vCPUs (AMD EPYC)."]}